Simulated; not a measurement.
{"material": "amorphous Al₀.₉Nd₀.₁O₁.₀₉N₀.₂₇ on SiGe", "family": "amorphous insulators on silicon, germanium and other cubic channels", "design": {"channel": "SiGe", "host": "Al", "guest": "Nd", "share": 0.1, "nitrogen": 0.2}, "what": "one periodic stack of amorphous Al₀.₉Nd₀.₁O₁.₀₉N₀.₂₇ and SiGe(001), with two interfaces", "formula": "Al55Nd6Ge44N19O79Si44", "method": "A stack is periodic, with two abrupt interfaces on SiGe(001), and has no native oxide, interlayer, hydrogen or fixed charge. The insulator has just enough extra anions to take the electrons of the faces' cut bonds. The channel is an unstrained, ordered cell of eight atoms, and not a random alloy. The insulator was melted and quenched between the faces by the learned potential PET-MAD, with every mass set to 25 u, under restraints that keep the channel whole, its back bonds free of anions, the anions apart and the film unpolarised. Then r²SCAN relaxed it for up to about eight steps at one k-point, with the channel's inner planes held, and lined up the two sides by the potentials at their atoms. The insulator's edges are medians over 6 cells of the glass alone, which PET-MAD quenched and r²SCAN relaxed. They are from PBE0 with 1/ε∞ of exact exchange, in one snapshot of PET-MAD's zero-point and 300 K vibrations. The channel's edges are HSE06's at r²SCAN's lattice, with the valence edge raised as spin–orbit coupling raises r²SCAN's. The code is our DFT code, but for the channel's lattice and spin–orbit shift and the glass's ε∞, which are VASP's.", "check_against_measurements": {"summary": "This method failed its check, against internal photoemission from one group on 12 channels and photoemission from seven groups on silicon. Between channels, a change in the insulator's conduction edge over the channel's valence edge was 0.68 eV off (root mean square), where 0.5 was allowed and predicting no change gives 0.70. A change of insulator was 0.69 eV off for electrons, against 0.64, and 0.87 for holes, against 0.92. Without silica, both were about twice as far off as predicting no change. Against internal photoemission, the conduction edges of insulators other than silica lay 0.5 eV too low on silicon, on average, and 0.5 eV too high on germanium. Barriers for holes were 0.7 eV too high on average, and Al₂O₃'s and HfO₂'s on silicon 0.9 to 2.3 eV too high. Nine of the alloy channels weren't compared, SiGe among them. The channel's gap, which the barrier for electrons subtracts, is unchecked, as are the density, the permittivity and the bonds.", "properties": {}}, "known_limit": "Where our DFT code holds a lanthanide's 4f shell in the core, it uses pslibrary's PAW files with an added f projector. That projector was set by agreement with VASP, so a repeat in VASP isn't wholly independent.", "caveats": ["The potential feels no long-range field, and it sets where the ions near the interface end up, and so the interface's dipole. Melting eight pairs again in r²SCAN moved their mean barriers by up to 0.7 eV, and the standard errors leave that out.", "A stack has a gap if r²SCAN gives it over 0.3 eV at its one k-point. The others are averaged in, and the mean is unsound if they are the majority.", "The learned potential treated Nd as La. DFT has Nd with its 4f shell in the core, so the edges leave out any 4f levels.", "By our own rule, a cell is partly crystallised if its cations' strongest Bragg peak is over half a perfect crystal's. Glassy ones have 0.15 to 0.4 of it, and some lie between.", "The hybrid's gaps of these glasses can miss those of real films by about 2 eV either way. Silica's is 9.9 eV against a measured 8.9 (Afanas'ev and Stesmans, 2000)."], "this_stack": {"electron_barrier_ev": 1.88, "hole_barrier_ev": 2.997, "r2scan_gap_at_one_k_point_ev": 0.312}, "mean_of_all_stacks": {"electron_barrier_ev": 2.13, "hole_barrier_ev": 2.737, "percent_with_a_gap": 70.0}, "partly_crystallised": false, "strongest_bragg_peak_of_the_cations": 0.199, "mean_atom_of_the_channel_faces": {"bonds_to_insulator_anions": 1.875, "bonds_to_insulator_cations": 0.25, "bonds_along_the_face": 0.125, "share_with_under_four_bonds": 0.062}, "largest_force_left_ev_angstrom": 0.073, "quench_ps": 14.4, "structure_from_learned_potential": {"lattice_angstrom": [[11.106, 0.0, 0.0], [0.0, 11.106, 0.0], [0.0, 0.0, 32.038]], "sites_fractional": [["Si", 0.0771, 0.049, 0.4334], ["Ge", 0.2183, 0.2187, 0.4236], ["Si", 0.9911, 0.4752, 0.4348], ["Ge", 0.2572, 0.7522, 0.445], ["Si", 0.4645, 0.965, 0.4332], ["Ge", 0.7823, 0.2733, 0.4357], ["Si", 0.5068, 0.5048, 0.4269], ["Ge", 0.7079, 0.7045, 0.436], ["Si", 0.1141, 0.3708, 0.3857], ["Ge", 0.3817, 0.1177, 0.3879], ["Si", 0.1308, 0.8747, 0.3928], ["Ge", 0.3717, 0.6287, 0.3891], ["Si", 0.6309, 0.3717, 0.389], ["Ge", 0.8928, 0.1219, 0.3947], ["Si", 0.6133, 0.8642, 0.3927], ["Ge", 0.8771, 0.6189, 0.392], ["Si", 0.998, 0.2443, 0.3447], ["Ge", 0.2465, 0.9971, 0.3458], ["Si", 0.0013, 0.7523, 0.3495], ["Ge", 0.2446, 0.5005, 0.3469], ["Si", 0.5054, 0.2489, 0.3471], ["Ge", 0.7485, 0.9978, 0.3517], ["Si", 0.4993, 0.7484, 0.3459], ["Ge", 0.7506, 0.5, 0.3461], ["Si", 0.1223, 0.125, 0.3033], ["Ge", 0.3778, 0.375, 0.3033], ["Si", 0.1223, 0.625, 0.3033], ["Ge", 0.3778, 0.875, 0.3033], ["Si", 0.6223, 0.125, 0.3033], ["Ge", 0.8778, 0.375, 0.3033], ["Si", 0.6223, 0.625, 0.3033], ["Ge", 0.8778, 0.875, 0.3033], ["Si", 0.0027, 0.0, 0.26], ["Ge", 0.2472, 0.25, 0.26], ["Si", 0.0027, 0.5, 0.26], ["Ge", 0.2472, 0.75, 0.26], ["Si", 0.5027, 0.0, 0.26], ["Ge", 0.7472, 0.25, 0.26], ["Si", 0.5027, 0.5, 0.26], ["Ge", 0.7472, 0.75, 0.26], ["Si", 0.1223, 0.375, 0.2167], ["Ge", 0.3778, 0.125, 0.2167], ["Si", 0.1223, 0.875, 0.2167], ["Ge", 0.3778, 0.625, 0.2167], ["Si", 0.6223, 0.375, 0.2167], ["Ge", 0.8778, 0.125, 0.2167], ["Si", 0.6223, 0.875, 0.2167], ["Ge", 0.8778, 0.625, 0.2167], ["Si", 0.0027, 0.25, 0.1733], ["Ge", 0.2472, 0.0, 0.1733], ["Si", 0.0027, 0.75, 0.1733], ["Ge", 0.2472, 0.5, 0.1733], ["Si", 0.5027, 0.25, 0.1733], ["Ge", 0.7472, 0.0, 0.1733], ["Si", 0.5027, 0.75, 0.1733], ["Ge", 0.7472, 0.5, 0.1733], ["Si", 0.1223, 0.125, 0.13], ["Ge", 0.3778, 0.375, 0.13], ["Si", 0.1223, 0.625, 0.13], ["Ge", 0.3778, 0.875, 0.13], ["Si", 0.6223, 0.125, 0.13], ["Ge", 0.8778, 0.375, 0.13], ["Si", 0.6223, 0.625, 0.13], ["Ge", 0.8778, 0.875, 0.13], ["Si", 0.9993, 0.0019, 0.084], ["Ge", 0.2408, 0.2568, 0.0845], ["Si", 0.0066, 0.5, 0.0831], ["Ge", 0.2488, 0.7527, 0.0844], ["Si", 0.5006, 0.0005, 0.0882], ["Ge", 0.754, 0.249, 0.0847], ["Si", 0.4991, 0.503, 0.085], ["Ge", 0.7519, 0.7521, 0.0874], ["Si", 0.1273, 0.381, 0.0345], ["Ge", 0.379, 0.1285, 0.0455], ["Si", 0.1223, 0.8794, 0.0401], ["Ge", 0.39, 0.6429, 0.039], ["Si", 0.6222, 0.374, 0.0438], ["Ge", 0.8875, 0.1319, 0.0365], ["Si", 0.6356, 0.8906, 0.0479], ["Ge", 0.8891, 0.6396, 0.0419], ["Si", 0.0221, 0.2371, 0.9874], ["Ge", 0.2211, 0.0412, 0.0012], ["Si", 0.0306, 0.7402, 0.9927], ["Ge", 0.2469, 0.5384, 0.9912], ["Si", 0.5161, 0.2316, 0.0018], ["Ge", 0.7272, 0.029, 0.995], ["Si", 0.5362, 0.7692, 0.0006], ["Ge", 0.7225, 0.5408, 0.0071], ["O", 0.5525, 0.3109, 0.8262], ["Al", 0.1382, 0.5731, 0.9159], ["O", 0.8776, 0.7208, 0.7017], ["Al", 0.0506, 0.2579, 0.7321], ["Al", 0.7987, 0.2068, 0.7868], ["O", 0.873, 0.1334, 0.5521], ["O", 0.553, 0.8852, 0.6078], ["Nd", 0.492, 0.7588, 0.8152], ["Al", 0.8677, 0.4097, 0.923], ["N", 0.5022, 0.4885, 0.7656], ["Al", 0.3259, 0.4569, 0.5707], ["O", 0.7235, 0.0715, 0.777], ["Al", 0.8564, 0.7539, 0.6083], ["Al", 0.3621, 0.363, 0.4961], ["Al", 0.7561, 0.6877, 0.843], ["O", 0.0179, 0.4052, 0.8068], ["O", 0.3864, 0.3123, 0.5883], ["O", 0.2076, 0.964, 0.9062], ["O", 0.0567, 0.872, 0.7109], ["O", 0.3298, 0.6582, 0.4924], ["Al", 0.4106, 0.6006, 0.8961], ["Al", 0.7349, 0.1905, 0.5328], ["O", 0.3268, 0.531, 0.6184], ["Al", 0.5383, 0.3273, 0.7715], ["O", 0.4715, 0.0027, 0.8965], ["O", 0.4707, 0.1981, 0.749], ["O", 0.5002, 0.9628, 0.7772], ["Al", 0.1451, 0.7939, 0.5955], ["Al", 0.5355, 0.3582, 0.5602], ["N", 0.1294, 0.1414, 0.9652], ["Al", 0.0271, 0.7358, 0.6844], ["Al", 0.1367, 0.5241, 0.724], ["O", 0.6096, 0.1063, 0.6976], ["O", 0.0495, 0.3993, 0.7031], ["N", 0.6324, 0.6635, 0.9811], ["N", 0.8976, 0.4968, 0.6243], ["O", 0.182, 0.1766, 0.5546], ["Al", 0.7951, 0.3742, 0.7227], ["Al", 0.5601, 0.986, 0.9406], ["Al", 0.3542, 0.9019, 0.8895], ["Al", 0.8452, 0.8655, 0.9204], ["O", 0.4531, 0.0932, 0.6238], ["O", 0.7229, 0.4932, 0.6886], ["Al", 0.9561, 0.6317, 0.8761], ["O", 0.6627, 0.566, 0.8259], ["Al", 0.4626, 0.1764, 0.6884], ["O", 0.0084, 0.7598, 0.6291], ["O", 0.8839, 0.6744, 0.5609], ["Al", 0.487, 0.098, 0.5169], ["O", 0.8002, 0.7265, 0.4802], ["Al", 0.3646, 0.0053, 0.7999], ["Nd", 0.0488, 0.2923, 0.5197], ["Al", 0.2238, 0.0934, 0.7279], ["O", 0.9868, 0.9601, 0.8026], ["Al", 0.5905, 0.0335, 0.6032], ["O", 0.8132, 0.4972, 0.7604], ["Al", 0.8628, 0.0385, 0.5958], ["N", 0.1006, 0.7113, 0.8819], ["Nd", 0.8235, 0.8791, 0.7637], ["Al", 0.6608, 0.5536, 0.7703], ["O", 0.3563, 0.7199, 0.7613], ["O", 0.6134, 0.0919, 0.5516], ["O", 0.9557, 0.4585, 0.5401], ["O", 0.9336, 0.2935, 0.9524], ["O", 0.3029, 0.3521, 0.827], ["Al", 0.9479, 0.5331, 0.7874], ["O", 0.4822, 0.8671, 0.9681], ["N", 0.5888, 0.5984, 0.4601], ["O", 0.7653, 0.3904, 0.8811], ["O", 0.9825, 0.8282, 0.9526], ["O", 0.3482, 0.1383, 0.8271], ["O", 0.2416, 0.2659, 0.476], ["O", 0.902, 0.6461, 0.8232], ["Al", 0.7318, 0.5065, 0.6323], ["Al", 0.692, 0.6263, 0.9297], ["O", 0.6578, 0.6878, 0.7396], ["Al", 0.1905, 0.0271, 0.5338], ["Nd", 0.9569, 0.8512, 0.5149], ["O", 0.8424, 0.0176, 0.703], ["O", 0.3479, 0.0608, 0.6936], ["Al", 0.9753, 0.0637, 0.8452], ["N", 0.7261, 0.9474, 0.9444], ["Al", 0.6169, 0.4299, 0.8669], ["N", 0.1206, 0.634, 0.9708], ["O", 0.8286, 0.2809, 0.6752], ["N", 0.1124, 0.9036, 0.5565], ["O", 0.0894, 0.5158, 0.4691], ["O", 0.2332, 0.0813, 0.6221], ["N", 0.0011, 0.4736, 0.8934], ["Al", 0.7375, 0.6573, 0.6927], ["O", 0.573, 0.57, 0.8986], ["Nd", 0.7712, 0.5311, 0.5173], ["O", 0.4091, 0.4171, 0.4476], ["N", 0.2944, 0.5091, 0.9305], ["O", 0.0527, 0.6166, 0.7574], ["O", 0.8281, 0.8908, 0.5822], ["O", 0.2719, 0.4969, 0.7511], ["Al", 0.4181, 0.2609, 0.8567], ["O", 0.4233, 0.3212, 0.9783], ["N", 0.0923, 0.1326, 0.696], ["N", 0.8813, 0.39, 0.4578], ["O", 0.3232, 0.8872, 0.8337], ["Al", 0.3351, 0.9734, 0.6433], ["N", 0.2778, 0.8149, 0.6327], ["O", 0.0548, 0.2871, 0.6204], ["O", 0.1583, 0.6306, 0.6826], ["O", 0.9554, 0.9509, 0.8871], ["O", 0.7018, 0.812, 0.8176], ["Al", 0.4827, 0.622, 0.5097], ["O", 0.4693, 0.2538, 0.516], ["Al", 0.0987, 0.1477, 0.6374], ["O", 0.4879, 0.3614, 0.8939], ["O", 0.5286, 0.0293, 0.4713], ["O", 0.9031, 0.2614, 0.7499], ["Al", 0.9924, 0.0022, 0.6885], ["O", 0.0865, 0.0352, 0.4849], ["O", 0.8794, 0.1965, 0.8342], ["Al", 0.453, 0.4553, 0.6479], ["Al", 0.985, 0.5606, 0.58], ["Al", 0.1756, 0.5995, 0.5092], ["Al", 0.7579, 0.1296, 0.6773], ["Nd", 0.1547, 0.8076, 0.7892], ["Al", 0.3696, 0.3568, 0.9302], ["Al", 0.3245, 0.1617, 0.5849], ["O", 0.3561, 0.0461, 0.5427], ["Al", 0.2968, 0.6611, 0.6523], ["Al", 0.9591, 0.3694, 0.6516], ["N", 0.5921, 0.1211, 0.9765], ["N", 0.4517, 0.4777, 0.5336], ["Al", 0.9892, 0.3261, 0.8527], ["O", 0.6897, 0.3375, 0.5475], ["N", 0.715, 0.6821, 0.6324], ["O", 0.4415, 0.3249, 0.6759], ["O", 0.3562, 0.8814, 0.4514], ["O", 0.4042, 0.7555, 0.895], ["O", 0.6896, 0.3017, 0.7572], ["Al", 0.5811, 0.0781, 0.7536], ["O", 0.2224, 0.4446, 0.5297], ["N", 0.8084, 0.7083, 0.8973], ["O", 0.381, 0.5786, 0.8416], ["O", 0.7307, 0.0864, 0.6248], ["O", 0.5838, 0.6882, 0.5462], ["Al", 0.403, 0.5894, 0.7349], ["O", 0.1782, 0.2203, 0.7636], ["O", 0.5852, 0.4493, 0.6142], ["O", 0.1287, 0.7416, 0.4802], ["O", 0.7404, 0.185, 0.4786], ["Al", 0.2115, 0.2241, 0.8179], ["Al", 0.3524, 0.4797, 0.8013], ["Al", 0.1838, 0.1338, 0.9088], ["N", 0.0971, 0.1816, 0.8591], ["Al", 0.6088, 0.7497, 0.5948], ["O", 0.2418, 0.9855, 0.7661], ["O", 0.7784, 0.5054, 0.9541], ["O", 0.1265, 0.641, 0.5655], ["Al", 0.0822, 0.8594, 0.9062], ["O", 0.3099, 0.2304, 0.9029], ["O", 0.98, 0.0385, 0.6329], ["O", 0.4229, 0.5938, 0.681]]}, "structure_after_r2scan": {"lattice_angstrom": [[11.106, 0.0, 0.0], [0.0, 11.106, 0.0], [0.0, 0.0, 32.038]], "sites_fractional": [["Si", 0.0767, 0.0464, 0.4354], ["Ge", 0.2167, 0.2171, 0.4259], ["Si", 0.9873, 0.4741, 0.4364], ["Ge", 0.2636, 0.746, 0.451], ["Si", 0.4622, 0.9647, 0.436], ["Ge", 0.7804, 0.2736, 0.4384], ["Si", 0.5076, 0.5021, 0.4301], ["Ge", 0.7078, 0.7025, 0.4389], ["Si", 0.1125, 0.3694, 0.388], ["Ge", 0.3817, 0.1183, 0.3906], ["Si", 0.1241, 0.8778, 0.3906], ["Ge", 0.3695, 0.6272, 0.3896], ["Si", 0.6303, 0.3709, 0.3893], ["Ge", 0.8907, 0.1182, 0.3952], ["Si", 0.6113, 0.8623, 0.3962], ["Ge", 0.8742, 0.6189, 0.3942], ["Si", 0.9976, 0.244, 0.3457], ["Ge", 0.2479, 0.9989, 0.3463], ["Si", 0.9982, 0.7487, 0.3497], ["Ge", 0.2419, 0.4979, 0.3476], ["Si", 0.5038, 0.2479, 0.3478], ["Ge", 0.7455, 0.9948, 0.3523], ["Si", 0.499, 0.7492, 0.3474], ["Ge", 0.7507, 0.4996, 0.3467], ["Si", 0.1223, 0.125, 0.3033], ["Ge", 0.3778, 0.375, 0.3033], ["Si", 0.1223, 0.625, 0.3033], ["Ge", 0.3778, 0.875, 0.3033], ["Si", 0.6223, 0.125, 0.3033], ["Ge", 0.8778, 0.375, 0.3033], ["Si", 0.6223, 0.625, 0.3033], ["Ge", 0.8778, 0.875, 0.3033], ["Si", 0.0027, 0.0, 0.26], ["Ge", 0.2472, 0.25, 0.26], ["Si", 0.0027, 0.5, 0.26], ["Ge", 0.2472, 0.75, 0.26], ["Si", 0.5027, 0.0, 0.26], ["Ge", 0.7472, 0.25, 0.26], ["Si", 0.5027, 0.5, 0.26], ["Ge", 0.7472, 0.75, 0.26], ["Si", 0.1223, 0.375, 0.2167], ["Ge", 0.3778, 0.125, 0.2167], ["Si", 0.1223, 0.875, 0.2167], ["Ge", 0.3778, 0.625, 0.2167], ["Si", 0.6223, 0.375, 0.2167], ["Ge", 0.8778, 0.125, 0.2167], ["Si", 0.6223, 0.875, 0.2167], ["Ge", 0.8778, 0.625, 0.2167], ["Si", 0.0027, 0.25, 0.1733], ["Ge", 0.2472, 0.0, 0.1733], ["Si", 0.0027, 0.75, 0.1733], ["Ge", 0.2472, 0.5, 0.1733], ["Si", 0.5027, 0.25, 0.1733], ["Ge", 0.7472, 0.0, 0.1733], ["Si", 0.5027, 0.75, 0.1733], ["Ge", 0.7472, 0.5, 0.1733], ["Si", 0.1223, 0.125, 0.13], ["Ge", 0.3778, 0.375, 0.13], ["Si", 0.1223, 0.625, 0.13], ["Ge", 0.3778, 0.875, 0.13], ["Si", 0.6223, 0.125, 0.13], ["Ge", 0.8778, 0.375, 0.13], ["Si", 0.6223, 0.625, 0.13], ["Ge", 0.8778, 0.875, 0.13], ["Si", 0.9975, 0.0024, 0.0849], ["Ge", 0.2377, 0.2568, 0.0848], ["Si", 0.0058, 0.5003, 0.0837], ["Ge", 0.2487, 0.7516, 0.0854], ["Si", 0.5002, 0.9996, 0.0891], ["Ge", 0.7532, 0.2488, 0.0856], ["Si", 0.4979, 0.5026, 0.0855], ["Ge", 0.7517, 0.7519, 0.0884], ["Si", 0.1247, 0.3807, 0.0347], ["Ge", 0.3793, 0.1273, 0.0465], ["Si", 0.1191, 0.8755, 0.0418], ["Ge", 0.3877, 0.6412, 0.0395], ["Si", 0.6213, 0.3728, 0.0449], ["Ge", 0.8842, 0.1301, 0.0377], ["Si", 0.6337, 0.8882, 0.0492], ["Ge", 0.8863, 0.6381, 0.0425], ["Si", 0.0174, 0.2368, 0.9903], ["Ge", 0.213, 0.0447, 0.0061], ["Si", 0.0258, 0.7382, 0.9945], ["Ge", 0.2429, 0.5369, 0.9934], ["Si", 0.5147, 0.2323, 0.0033], ["Ge", 0.723, 0.0247, 0.9974], ["Si", 0.5332, 0.7668, 0.0029], ["Ge", 0.7198, 0.5382, 0.0091], ["O", 0.5461, 0.3043, 0.8287], ["Al", 0.1313, 0.5694, 0.9182], ["O", 0.8672, 0.7198, 0.7068], ["Al", 0.0436, 0.2522, 0.7349], ["Al", 0.79, 0.1989, 0.7884], ["O", 0.8673, 0.1361, 0.555], ["O", 0.549, 0.8809, 0.6082], ["Nd", 0.4846, 0.7552, 0.8162], ["Al", 0.8618, 0.4056, 0.925], ["N", 0.4924, 0.4794, 0.7685], ["Al", 0.3164, 0.4548, 0.5736], ["O", 0.7155, 0.0625, 0.7793], ["Al", 0.8513, 0.7504, 0.6103], ["Al", 0.3589, 0.3623, 0.4988], ["Al", 0.7473, 0.6824, 0.8447], ["O", 0.0104, 0.4015, 0.8094], ["O", 0.3749, 0.3097, 0.5915], ["O", 0.2016, 0.9588, 0.909], ["O", 0.0519, 0.8644, 0.7153], ["O", 0.3289, 0.6557, 0.4958], ["Al", 0.4055, 0.5975, 0.8975], ["Al", 0.7299, 0.1935, 0.5357], ["O", 0.3172, 0.5255, 0.6217], ["Al", 0.5291, 0.3173, 0.7736], ["O", 0.4622, 0.0015, 0.9], ["O", 0.4612, 0.1864, 0.7536], ["O", 0.4943, 0.9535, 0.7803], ["Al", 0.1389, 0.7912, 0.5988], ["Al", 0.5308, 0.3591, 0.5635], ["N", 0.1252, 0.1392, 0.9687], ["Al", 0.017, 0.7294, 0.6881], ["Al", 0.1293, 0.5189, 0.7268], ["O", 0.6062, 0.1013, 0.7005], ["O", 0.04, 0.3954, 0.707], ["N", 0.6293, 0.6603, 0.9838], ["N", 0.892, 0.494, 0.6279], ["O", 0.1652, 0.1723, 0.5562], ["Al", 0.7879, 0.368, 0.7249], ["Al", 0.5543, 0.9832, 0.9431], ["Al", 0.3485, 0.8976, 0.8909], ["Al", 0.8378, 0.8608, 0.922], ["O", 0.4569, 0.0878, 0.6304], ["O", 0.7157, 0.4882, 0.6911], ["Al", 0.9492, 0.6264, 0.8779], ["O", 0.6522, 0.5609, 0.8282], ["Al", 0.4597, 0.1635, 0.6847], ["O", 0.0008, 0.7572, 0.633], ["O", 0.8802, 0.6684, 0.5635], ["Al", 0.4811, 0.0976, 0.5205], ["O", 0.8004, 0.7201, 0.4835], ["Al", 0.3596, 0.0016, 0.8022], ["Nd", 0.0477, 0.2965, 0.518], ["Al", 0.223, 0.0933, 0.7304], ["O", 0.9779, 0.9508, 0.8049], ["Al", 0.5889, 0.0293, 0.606], ["O", 0.8053, 0.4907, 0.763], ["Al", 0.8618, 0.0356, 0.5974], ["N", 0.0929, 0.7055, 0.8849], ["Nd", 0.8183, 0.8765, 0.7665], ["Al", 0.6509, 0.5446, 0.7725], ["O", 0.3477, 0.7132, 0.7635], ["O", 0.6081, 0.0949, 0.5553], ["O", 0.9522, 0.452, 0.5437], ["O", 0.9276, 0.2902, 0.9553], ["O", 0.2966, 0.3467, 0.8302], ["Al", 0.9403, 0.5284, 0.7892], ["O", 0.4765, 0.8646, 0.9711], ["N", 0.5882, 0.5941, 0.4634], ["O", 0.7579, 0.3855, 0.8839], ["O", 0.9761, 0.8246, 0.9548], ["O", 0.3394, 0.1313, 0.8313], ["O", 0.2378, 0.2654, 0.4788], ["O", 0.8925, 0.6384, 0.8256], ["Al", 0.7256, 0.5025, 0.6347], ["Al", 0.6859, 0.6219, 0.9317], ["O", 0.6441, 0.6786, 0.7421], ["Al", 0.18, 0.0233, 0.5359], ["Nd", 0.954, 0.8442, 0.5178], ["O", 0.8397, 0.0109, 0.7064], ["O", 0.3433, 0.0522, 0.6961], ["Al", 0.9675, 0.0575, 0.8468], ["N", 0.7199, 0.9424, 0.9471], ["Al", 0.6097, 0.4246, 0.8685], ["N", 0.1159, 0.6312, 0.9737], ["O", 0.8226, 0.2748, 0.6778], ["N", 0.1052, 0.9007, 0.5602], ["O", 0.0824, 0.5142, 0.4723], ["O", 0.2321, 0.082, 0.6246], ["N", 0.9952, 0.4692, 0.8962], ["Al", 0.7289, 0.6529, 0.6958], ["O", 0.5664, 0.5644, 0.9015], ["Nd", 0.7737, 0.5277, 0.5188], ["O", 0.409, 0.4165, 0.4509], ["N", 0.2891, 0.5075, 0.9331], ["O", 0.046, 0.6141, 0.76], ["O", 0.8278, 0.8873, 0.5831], ["O", 0.2635, 0.4914, 0.7541], ["Al", 0.4121, 0.2551, 0.8593], ["O", 0.4206, 0.3199, 0.98], ["N", 0.0887, 0.1266, 0.6993], ["N", 0.8789, 0.3893, 0.461], ["O", 0.3179, 0.8808, 0.8352], ["Al", 0.3306, 0.9693, 0.6454], ["N", 0.2715, 0.8113, 0.6358], ["O", 0.055, 0.2853, 0.6257], ["O", 0.1506, 0.6266, 0.6858], ["O", 0.9484, 0.9466, 0.8894], ["O", 0.6927, 0.8057, 0.8189], ["Al", 0.483, 0.616, 0.5128], ["O", 0.4637, 0.2533, 0.5197], ["Al", 0.0949, 0.1438, 0.6406], ["O", 0.4809, 0.3574, 0.8961], ["O", 0.5229, 0.0252, 0.4757], ["O", 0.8958, 0.254, 0.7524], ["Al", 0.9897, 0.9956, 0.6915], ["O", 0.0785, 0.0267, 0.4867], ["O", 0.8715, 0.1898, 0.8359], ["Al", 0.4436, 0.4473, 0.6507], ["Al", 0.9799, 0.5538, 0.5834], ["Al", 0.1681, 0.5965, 0.5123], ["Al", 0.755, 0.1223, 0.6801], ["Nd", 0.1557, 0.8035, 0.7861], ["Al", 0.363, 0.3543, 0.9322], ["Al", 0.3068, 0.1653, 0.5846], ["O", 0.3473, 0.048, 0.5458], ["Al", 0.2894, 0.6566, 0.6551], ["Al", 0.9526, 0.365, 0.6544], ["N", 0.5888, 0.1176, 0.9798], ["N", 0.4427, 0.4757, 0.5372], ["Al", 0.9803, 0.32, 0.8544], ["O", 0.6851, 0.3417, 0.5501], ["N", 0.71, 0.679, 0.6355], ["O", 0.4365, 0.3164, 0.6791], ["O", 0.3501, 0.8831, 0.4541], ["O", 0.404, 0.7528, 0.8962], ["O", 0.6815, 0.2956, 0.7594], ["Al", 0.5726, 0.0699, 0.7554], ["O", 0.2141, 0.4415, 0.5321], ["N", 0.8011, 0.7044, 0.8992], ["O", 0.3747, 0.5753, 0.8435], ["O", 0.7297, 0.0775, 0.6278], ["O", 0.5858, 0.679, 0.5489], ["Al", 0.3959, 0.5816, 0.7373], ["O", 0.1712, 0.2165, 0.7669], ["O", 0.577, 0.4438, 0.6174], ["O", 0.128, 0.7399, 0.4826], ["O", 0.732, 0.1897, 0.4814], ["Al", 0.2046, 0.2191, 0.8209], ["Al", 0.3456, 0.4737, 0.8039], ["Al", 0.1772, 0.1295, 0.9112], ["N", 0.0887, 0.1766, 0.862], ["Al", 0.6045, 0.7442, 0.5971], ["O", 0.2367, 0.9845, 0.7686], ["O", 0.7738, 0.5021, 0.9563], ["O", 0.1209, 0.6374, 0.5686], ["Al", 0.0751, 0.8546, 0.9074], ["O", 0.3023, 0.227, 0.9062], ["O", 0.9766, 0.0343, 0.6359], ["O", 0.415, 0.5867, 0.6837]]}, "definitions": "The barrier for holes is the channel's valence edge less the insulator's, and that for electrons is the insulator's conduction edge less the channel's. By our own rule, the glass's valence edge passes over one filled level for every 20 anions, which in oxides usually puts it 0.2 to 0.7 eV under the highest, and with nitrogen can put it further. Its conduction edge passes over up to as many empty levels that are spread over fewer than ten atoms.", "run_times": ["r²SCAN and HSE06 on the channel's crystal in our DFT code (8 atoms): 40 s on 16 vCPUs (AMD EPYC).", "melt, quench and vibrations of the glass with PET-MAD, 6 runs (123 atoms): 3,201 to 4,872 s each on 4 vCPUs (AMD EPYC).", "r²SCAN relaxation of the glass in our DFT code, 6 runs (123 atoms): 141 to 257 s each on 16 vCPUs (AMD EPYC, Intel Xeon).", "levels of the glass in our DFT code, once with HSE06 and twice with dielectric-dependent PBE0, 6 runs (123 atoms): 137 to 252 s each on 16 vCPUs (AMD EPYC, Intel Xeon).", "melt and quench of the insulator on the channel with PET-MAD, 10 runs (247 atoms): 1,049 to 2,420 s each on 16 vCPUs (AMD EPYC).", "r²SCAN relaxation of the stack in our DFT code, 10 runs (247 atoms): 175 to 553 s each on 16 vCPUs (AMD EPYC, Intel Xeon)."]}